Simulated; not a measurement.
{"material": "amorphous La₁O₀.₉₁N₀.₃₉ on SiGe", "family": "amorphous insulators on silicon, germanium and other cubic channels", "design": {"channel": "SiGe", "host": "La", "guest": null, "share": 0.4, "nitrogen": 0.3}, "what": "one periodic stack of amorphous La₁O₀.₉₁N₀.₃₉ and SiGe(001), with two interfaces", "formula": "La47Ge44N23O52Si44", "method": "A stack is periodic, with two abrupt interfaces on SiGe(001), and has no native oxide, interlayer, hydrogen or fixed charge. The insulator has just enough extra anions to take the electrons of the faces' cut bonds. The channel is an unstrained, ordered cell of eight atoms, and not a random alloy. The insulator was melted and quenched between the faces by the learned potential PET-MAD, with every mass set to 25 u, under restraints that keep the channel whole, its back bonds free of anions, the anions apart and the film unpolarised. Then r²SCAN relaxed it for up to about eight steps at one k-point, with the channel's inner planes held, and lined up the two sides by the potentials at their atoms. The insulator's edges are medians over 6 cells of the glass alone, which PET-MAD quenched and r²SCAN relaxed. They are from PBE0 with 1/ε∞ of exact exchange, in one snapshot of PET-MAD's zero-point and 300 K vibrations. The channel's edges are HSE06's at r²SCAN's lattice, with the valence edge raised as spin–orbit coupling raises r²SCAN's. The code is our DFT code, but for the channel's lattice and spin–orbit shift and the glass's ε∞, which are VASP's.", "check_against_measurements": {"summary": "This method failed its check, against internal photoemission from one group on 12 channels and photoemission from seven groups on silicon. Between channels, a change in the insulator's conduction edge over the channel's valence edge was 0.68 eV off (root mean square), where 0.5 was allowed and predicting no change gives 0.70. A change of insulator was 0.69 eV off for electrons, against 0.64, and 0.87 for holes, against 0.92. Without silica, both were about twice as far off as predicting no change. Against internal photoemission, the conduction edges of insulators other than silica lay 0.5 eV too low on silicon, on average, and 0.5 eV too high on germanium. Barriers for holes were 0.7 eV too high on average, and Al₂O₃'s and HfO₂'s on silicon 0.9 to 2.3 eV too high. Nine of the alloy channels weren't compared, SiGe among them. The channel's gap, which the barrier for electrons subtracts, is unchecked, as are the density, the permittivity and the bonds.", "properties": {}}, "caveats": ["The potential feels no long-range field, and it sets where the ions near the interface end up, and so the interface's dipole. Melting eight pairs again in r²SCAN moved their mean barriers by up to 0.7 eV, and the standard errors leave that out.", "A stack has a gap if r²SCAN gives it over 0.3 eV at its one k-point. The others are averaged in, and the mean is unsound if they are the majority.", "By our own rule, a cell is partly crystallised if its cations' strongest Bragg peak is over half a perfect crystal's. Glassy ones have 0.15 to 0.4 of it, and some lie between.", "The hybrid's gaps of these glasses can miss those of real films by about 2 eV either way. Silica's is 9.9 eV against a measured 8.9 (Afanas'ev and Stesmans, 2000)."], "this_stack": {"electron_barrier_ev": null, "hole_barrier_ev": null, "r2scan_gap_at_one_k_point_ev": 0.298}, "mean_of_all_stacks": {"electron_barrier_ev": null, "hole_barrier_ev": null, "percent_with_a_gap": 40.0}, "partly_crystallised": false, "strongest_bragg_peak_of_the_cations": 0.257, "mean_atom_of_the_channel_faces": {"bonds_to_insulator_anions": 1.875, "bonds_to_insulator_cations": 0.0, "bonds_along_the_face": 0.0, "share_with_under_four_bonds": 0.188}, "largest_force_left_ev_angstrom": 0.34, "quench_ps": 13.8, "structure_from_learned_potential": {"lattice_angstrom": [[11.106, 0.0, 0.0], [0.0, 11.106, 0.0], [0.0, 0.0, 34.139]], "sites_fractional": [["Si", 0.9854, 0.9567, 0.411], ["Ge", 0.2572, 0.2611, 0.41], ["Si", 0.018, 0.5253, 0.3979], ["Ge", 0.2301, 0.736, 0.4121], ["Si", 0.5323, 0.0126, 0.4085], ["Ge", 0.7296, 0.2177, 0.4203], ["Si", 0.4861, 0.4558, 0.4081], ["Ge", 0.7598, 0.7667, 0.4026], ["Si", 0.126, 0.3737, 0.3644], ["Ge", 0.3853, 0.1249, 0.3696], ["Si", 0.1216, 0.8672, 0.3667], ["Ge", 0.3855, 0.6207, 0.3694], ["Si", 0.6244, 0.3496, 0.3684], ["Ge", 0.8846, 0.1244, 0.374], ["Si", 0.6226, 0.8813, 0.3624], ["Ge", 0.8745, 0.6278, 0.3608], ["Si", 0.0011, 0.2456, 0.3273], ["Ge", 0.249, 0.0014, 0.3284], ["Si", 0.0039, 0.7517, 0.3233], ["Ge", 0.2511, 0.5035, 0.3259], ["Si", 0.4998, 0.2456, 0.3249], ["Ge", 0.7566, 0.008, 0.3266], ["Si", 0.5016, 0.748, 0.3259], ["Ge", 0.7387, 0.4917, 0.3266], ["Si", 0.1223, 0.125, 0.2847], ["Ge", 0.3778, 0.375, 0.2847], ["Si", 0.1223, 0.625, 0.2847], ["Ge", 0.3778, 0.875, 0.2847], ["Si", 0.6223, 0.125, 0.2847], ["Ge", 0.8778, 0.375, 0.2847], ["Si", 0.6223, 0.625, 0.2847], ["Ge", 0.8778, 0.875, 0.2847], ["Si", 0.0027, 0.0, 0.244], ["Ge", 0.2472, 0.25, 0.244], ["Si", 0.0027, 0.5, 0.244], ["Ge", 0.2472, 0.75, 0.244], ["Si", 0.5027, 0.0, 0.244], ["Ge", 0.7472, 0.25, 0.244], ["Si", 0.5027, 0.5, 0.244], ["Ge", 0.7472, 0.75, 0.244], ["Si", 0.1223, 0.375, 0.2033], ["Ge", 0.3778, 0.125, 0.2033], ["Si", 0.1223, 0.875, 0.2033], ["Ge", 0.3778, 0.625, 0.2033], ["Si", 0.6223, 0.375, 0.2033], ["Ge", 0.8778, 0.125, 0.2033], ["Si", 0.6223, 0.875, 0.2033], ["Ge", 0.8778, 0.625, 0.2033], ["Si", 0.0027, 0.25, 0.1627], ["Ge", 0.2472, 0.0, 0.1627], ["Si", 0.0027, 0.75, 0.1627], ["Ge", 0.2472, 0.5, 0.1627], ["Si", 0.5027, 0.25, 0.1627], ["Ge", 0.7472, 0.0, 0.1627], ["Si", 0.5027, 0.75, 0.1627], ["Ge", 0.7472, 0.5, 0.1627], ["Si", 0.1223, 0.125, 0.122], ["Ge", 0.3778, 0.375, 0.122], ["Si", 0.1223, 0.625, 0.122], ["Ge", 0.3778, 0.875, 0.122], ["Si", 0.6223, 0.125, 0.122], ["Ge", 0.8778, 0.375, 0.122], ["Si", 0.6223, 0.625, 0.122], ["Ge", 0.8778, 0.875, 0.122], ["Si", 0.0096, 0.9963, 0.0805], ["Ge", 0.2507, 0.2463, 0.0815], ["Si", 0.003, 0.4988, 0.0814], ["Ge", 0.2538, 0.75, 0.0811], ["Si", 0.5043, 0.0035, 0.0792], ["Ge", 0.7462, 0.249, 0.0778], ["Si", 0.5083, 0.4985, 0.0811], ["Ge", 0.7552, 0.7441, 0.0803], ["Si", 0.1239, 0.3713, 0.043], ["Ge", 0.3899, 0.1434, 0.0373], ["Si", 0.1371, 0.8764, 0.0389], ["Ge", 0.3961, 0.635, 0.0419], ["Si", 0.6166, 0.3781, 0.0354], ["Ge", 0.8969, 0.1296, 0.0401], ["Si", 0.6339, 0.8763, 0.0412], ["Ge", 0.8908, 0.6238, 0.0374], ["Si", 0.0324, 0.2388, 0.9952], ["Ge", 0.2426, 0.0298, 0.9984], ["Si", 0.0594, 0.7216, 0.998], ["Ge", 0.2562, 0.5047, 0.0092], ["Si", 0.4599, 0.3087, 0.9853], ["Ge", 0.7651, 0.0031, 0.0002], ["Si", 0.5417, 0.7363, 0.9979], ["Ge", 0.7455, 0.5051, 0.9946], ["O", 0.866, 0.8752, 0.4222], ["La", 0.4832, 0.7156, 0.4571], ["O", 0.2044, 0.0936, 0.6326], ["La", 0.7322, 0.2138, 0.6657], ["N", 0.5842, 0.7785, 0.7253], ["N", 0.0824, 0.4867, 0.7003], ["La", 0.8881, 0.9912, 0.5879], ["La", 0.8836, 0.1446, 0.7555], ["N", 0.1314, 0.1343, 0.9784], ["La", 0.1824, 0.5158, 0.5781], ["La", 0.4089, 0.7876, 0.6816], ["N", 0.7947, 0.9568, 0.9494], ["La", 0.0197, 0.5023, 0.9399], ["La", 0.0299, 0.6479, 0.6571], ["N", 0.3458, 0.4107, 0.9738], ["La", 0.5361, 0.008, 0.7692], ["O", 0.8885, 0.1081, 0.8894], ["La", 0.5684, 0.3536, 0.7516], ["La", 0.032, 0.8409, 0.7251], ["La", 0.5447, 0.2481, 0.8673], ["N", 0.6387, 0.0854, 0.4346], ["O", 0.893, 0.5993, 0.8956], ["O", 0.8836, 0.3079, 0.7071], ["La", 0.4632, 0.8274, 0.8735], ["O", 0.603, 0.879, 0.8168], ["La", 0.5912, 0.6799, 0.7849], ["O", 0.3865, 0.9763, 0.7183], ["N", 0.7096, 0.5143, 0.7584], ["O", 0.1595, 0.0288, 0.5383], ["La", 0.9818, 0.288, 0.8571], ["O", 0.4063, 0.7227, 0.8175], ["La", 0.8193, 0.6685, 0.5821], ["O", 0.3068, 0.0002, 0.9506], ["La", 0.2447, 0.2459, 0.919], ["O", 0.7817, 0.5207, 0.5356], ["O", 0.4205, 0.5694, 0.6829], ["O", 0.8495, 0.0165, 0.8069], ["O", 0.3982, 0.5415, 0.5804], ["O", 0.1966, 0.5791, 0.7908], ["O", 0.0507, 0.9654, 0.4532], ["O", 0.339, 0.2869, 0.7302], ["O", 0.5044, 0.1837, 0.6342], ["O", 0.4279, 0.1, 0.5465], ["O", 0.1217, 0.6094, 0.4187], ["O", 0.5309, 0.471, 0.8703], ["La", 0.7862, 0.7399, 0.9378], ["La", 0.2786, 0.1995, 0.7964], ["La", 0.4757, 0.5535, 0.9311], ["N", 0.498, 0.2518, 0.9405], ["La", 0.6788, 0.5948, 0.6896], ["N", 0.9726, 0.2994, 0.954], ["La", 0.0477, 0.3244, 0.6584], ["O", 0.4464, 0.4964, 0.7779], ["La", 0.3571, 0.9685, 0.4999], ["O", 0.6175, 0.3846, 0.6811], ["N", 0.521, 0.8334, 0.512], ["O", 0.9211, 0.3316, 0.4954], ["O", 0.1319, 0.1176, 0.8841], ["O", 0.931, 0.5036, 0.8186], ["O", 0.4564, 0.9226, 0.4366], ["O", 0.3651, 0.3863, 0.4228], ["La", 0.3492, 0.1416, 0.6794], ["La", 0.7693, 0.4663, 0.4717], ["O", 0.8894, 0.216, 0.6163], ["O", 0.3363, 0.2924, 0.8547], ["La", 0.2791, 0.8108, 0.7759], ["O", 0.0983, 0.5922, 0.5206], ["N", 0.1943, 0.7888, 0.6763], ["O", 0.4927, 0.7979, 0.9571], ["O", 0.9418, 0.4808, 0.4356], ["La", 0.7447, 0.9038, 0.6927], ["O", 0.9551, 0.8569, 0.8741], ["La", 0.0537, 0.9976, 0.8302], ["O", 0.7246, 0.0123, 0.6339], ["La", 0.7409, 0.515, 0.8552], ["N", 0.2687, 0.7697, 0.4621], ["N", 0.8669, 0.7092, 0.6974], ["O", 0.3523, 0.6528, 0.892], ["La", 0.7572, 0.9554, 0.8619], ["N", 0.0843, 0.816, 0.7942], ["O", 0.7053, 0.7286, 0.4507], ["La", 0.7768, 0.2294, 0.9374], ["N", 0.9225, 0.0007, 0.709], ["O", 0.6717, 0.1058, 0.7244], ["O", 0.6654, 0.1297, 0.9895], ["O", 0.997, 0.7734, 0.9581], ["N", 0.1272, 0.3373, 0.5455], ["La", 0.2572, 0.1971, 0.5743], ["N", 0.6358, 0.6276, 0.9797], ["La", 0.7148, 0.9197, 0.4932], ["La", 0.039, 0.6637, 0.8422], ["La", 0.0317, 0.1355, 0.4933], ["O", 0.4343, 0.8784, 0.6194], ["O", 0.6476, 0.7259, 0.8852], ["O", 0.2812, 0.7993, 0.5525], ["La", 0.4593, 0.4288, 0.6339], ["O", 0.7336, 0.8567, 0.5616], ["O", 0.2636, 0.3521, 0.6285], ["La", 0.4863, 0.7236, 0.5718], ["N", 0.1853, 0.2262, 0.4552], ["O", 0.5196, 0.1992, 0.7977], ["O", 0.6434, 0.6406, 0.6203], ["O", 0.3112, 0.9951, 0.8045], ["N", 0.9861, 0.4887, 0.6113], ["La", 0.1147, 0.7897, 0.5122], ["N", 0.7544, 0.3225, 0.8735], ["O", 0.8536, 0.0495, 0.524], ["N", 0.0589, 0.2025, 0.7983], ["O", 0.5615, 0.0288, 0.8891], ["N", 0.0034, 0.8057, 0.5904], ["N", 0.1545, 0.6103, 0.9835], ["La", 0.1967, 0.8915, 0.61], ["La", 0.0121, 0.99, 0.9309], ["La", 0.5162, 0.0244, 0.9557], ["O", 0.559, 0.5086, 0.4458], ["La", 0.2741, 0.4963, 0.7302], ["O", 0.1295, 0.4257, 0.8882], ["La", 0.1147, 0.4261, 0.4794], ["La", 0.9239, 0.4829, 0.7499], ["La", 0.3357, 0.5153, 0.8388], ["La", 0.9067, 0.353, 0.5634], ["La", 0.5564, 0.024, 0.5926]]}, "structure_after_r2scan": {"lattice_angstrom": [[11.106, 0.0, 0.0], [0.0, 11.106, 0.0], [0.0, 0.0, 34.139]], "sites_fractional": [["Si", 0.9772, 0.9636, 0.4101], ["Ge", 0.2579, 0.2603, 0.412], ["Si", 0.0133, 0.5287, 0.3984], ["Ge", 0.2186, 0.7434, 0.4142], ["Si", 0.5292, 0.0161, 0.406], ["Ge", 0.7234, 0.2263, 0.424], ["Si", 0.4818, 0.464, 0.4092], ["Ge", 0.7561, 0.7684, 0.4045], ["Si", 0.1233, 0.3738, 0.3661], ["Ge", 0.381, 0.1283, 0.3683], ["Si", 0.1163, 0.8721, 0.366], ["Ge", 0.3787, 0.6263, 0.3702], ["Si", 0.6232, 0.3558, 0.3684], ["Ge", 0.8765, 0.13, 0.3723], ["Si", 0.6226, 0.8803, 0.3622], ["Ge", 0.8705, 0.6308, 0.3612], ["Si", 0.0009, 0.2471, 0.3273], ["Ge", 0.2479, 0.0017, 0.3276], ["Si", 0.002, 0.752, 0.3236], ["Ge", 0.2494, 0.5021, 0.3271], ["Si", 0.5003, 0.2488, 0.3254], ["Ge", 0.7556, 0.0069, 0.3264], ["Si", 0.5001, 0.7477, 0.3262], ["Ge", 0.7382, 0.4926, 0.3265], ["Si", 0.1223, 0.125, 0.2847], ["Ge", 0.3778, 0.375, 0.2847], ["Si", 0.1223, 0.625, 0.2847], ["Ge", 0.3778, 0.875, 0.2847], ["Si", 0.6223, 0.125, 0.2847], ["Ge", 0.8778, 0.375, 0.2847], ["Si", 0.6223, 0.625, 0.2847], ["Ge", 0.8778, 0.875, 0.2847], ["Si", 0.0027, 0.0, 0.244], ["Ge", 0.2472, 0.25, 0.244], ["Si", 0.0027, 0.5, 0.244], ["Ge", 0.2472, 0.75, 0.244], ["Si", 0.5027, 0.0, 0.244], ["Ge", 0.7472, 0.25, 0.244], ["Si", 0.5027, 0.5, 0.244], ["Ge", 0.7472, 0.75, 0.244], ["Si", 0.1223, 0.375, 0.2033], ["Ge", 0.3778, 0.125, 0.2033], ["Si", 0.1223, 0.875, 0.2033], ["Ge", 0.3778, 0.625, 0.2033], ["Si", 0.6223, 0.375, 0.2033], ["Ge", 0.8778, 0.125, 0.2033], ["Si", 0.6223, 0.875, 0.2033], ["Ge", 0.8778, 0.625, 0.2033], ["Si", 0.0027, 0.25, 0.1627], ["Ge", 0.2472, 0.0, 0.1627], ["Si", 0.0027, 0.75, 0.1627], ["Ge", 0.2472, 0.5, 0.1627], ["Si", 0.5027, 0.25, 0.1627], ["Ge", 0.7472, 0.0, 0.1627], ["Si", 0.5027, 0.75, 0.1627], ["Ge", 0.7472, 0.5, 0.1627], ["Si", 0.1223, 0.125, 0.122], ["Ge", 0.3778, 0.375, 0.122], ["Si", 0.1223, 0.625, 0.122], ["Ge", 0.3778, 0.875, 0.122], ["Si", 0.6223, 0.125, 0.122], ["Ge", 0.8778, 0.375, 0.122], ["Si", 0.6223, 0.625, 0.122], ["Ge", 0.8778, 0.875, 0.122], ["Si", 0.0057, 0.9971, 0.0808], ["Ge", 0.2473, 0.2493, 0.082], ["Si", 0.0025, 0.4991, 0.0825], ["Ge", 0.251, 0.7531, 0.0807], ["Si", 0.499, 0.0062, 0.0793], ["Ge", 0.744, 0.248, 0.0792], ["Si", 0.5056, 0.4995, 0.081], ["Ge", 0.7499, 0.7483, 0.0814], ["Si", 0.1181, 0.3707, 0.0435], ["Ge", 0.3802, 0.1454, 0.0361], ["Si", 0.1313, 0.8792, 0.038], ["Ge", 0.3886, 0.6316, 0.0417], ["Si", 0.6034, 0.3608, 0.0361], ["Ge", 0.8866, 0.1267, 0.0411], ["Si", 0.6256, 0.8759, 0.042], ["Ge", 0.8984, 0.6338, 0.0394], ["Si", 0.0099, 0.2463, 0.9979], ["Ge", 0.2223, 0.0425, 0.9975], ["Si", 0.0588, 0.7232, 0.9968], ["Ge", 0.2496, 0.5006, 0.0087], ["Si", 0.444, 0.3, 0.9832], ["Ge", 0.7543, 0.9989, 0.0005], ["Si", 0.5337, 0.734, 0.9997], ["Ge", 0.7213, 0.5261, 0.0166], ["O", 0.8591, 0.8823, 0.4223], ["La", 0.4669, 0.7298, 0.4617], ["O", 0.1787, 0.1017, 0.6358], ["La", 0.7198, 0.2117, 0.6605], ["N", 0.5776, 0.782, 0.7265], ["N", 0.0673, 0.4762, 0.7012], ["La", 0.8743, 0.0072, 0.5837], ["La", 0.8772, 0.1236, 0.7488], ["N", 0.1059, 0.144, 0.9766], ["La", 0.1776, 0.5208, 0.5767], ["La", 0.4071, 0.7797, 0.6804], ["N", 0.7854, 0.9565, 0.9496], ["La", 0.019, 0.4974, 0.9383], ["La", 0.0226, 0.6312, 0.6568], ["N", 0.3367, 0.4073, 0.9726], ["La", 0.5628, 0.9922, 0.7661], ["O", 0.8753, 0.1057, 0.8885], ["La", 0.5529, 0.3394, 0.748], ["La", 0.0079, 0.8115, 0.7233], ["La", 0.534, 0.2416, 0.8644], ["N", 0.6294, 0.0931, 0.4335], ["O", 0.8777, 0.5892, 0.8987], ["O", 0.8728, 0.2908, 0.7042], ["La", 0.45, 0.8151, 0.8706], ["O", 0.59, 0.8564, 0.8182], ["La", 0.5706, 0.6635, 0.7827], ["O", 0.375, 0.9777, 0.7275], ["N", 0.6947, 0.5011, 0.7559], ["O", 0.1466, 0.0261, 0.5356], ["La", 0.9677, 0.2791, 0.8536], ["O", 0.381, 0.7142, 0.8147], ["La", 0.7954, 0.6928, 0.5839], ["O", 0.29, 0.0118, 0.9502], ["La", 0.2391, 0.2303, 0.9159], ["O", 0.7693, 0.5364, 0.5372], ["O", 0.411, 0.5656, 0.6861], ["O", 0.8016, 0.0196, 0.8019], ["O", 0.3974, 0.5385, 0.5819], ["O", 0.1693, 0.5515, 0.7928], ["O", 0.0444, 0.9802, 0.4513], ["O", 0.3326, 0.2817, 0.7229], ["O", 0.4759, 0.1871, 0.6284], ["O", 0.4078, 0.1162, 0.5401], ["O", 0.1193, 0.6116, 0.4184], ["O", 0.5139, 0.4606, 0.8702], ["La", 0.7779, 0.7402, 0.9364], ["La", 0.274, 0.1825, 0.7925], ["La", 0.4704, 0.5508, 0.9305], ["N", 0.4854, 0.2427, 0.9389], ["La", 0.6645, 0.5861, 0.6885], ["N", 0.9279, 0.3214, 0.9637], ["La", 0.0424, 0.3112, 0.6558], ["O", 0.4288, 0.4767, 0.7784], ["La", 0.3336, 0.0129, 0.4881], ["O", 0.6063, 0.3801, 0.6765], ["N", 0.4919, 0.8555, 0.5146], ["O", 0.9121, 0.3436, 0.4951], ["O", 0.1148, 0.1068, 0.8836], ["O", 0.9136, 0.4897, 0.8187], ["O", 0.4528, 0.9269, 0.4343], ["O", 0.3657, 0.386, 0.4228], ["La", 0.3422, 0.1209, 0.6783], ["La", 0.7614, 0.4865, 0.473], ["O", 0.8832, 0.219, 0.6124], ["O", 0.3248, 0.2777, 0.8508], ["La", 0.2657, 0.8239, 0.7734], ["O", 0.0824, 0.5931, 0.5193], ["N", 0.192, 0.7874, 0.6794], ["O", 0.4842, 0.7894, 0.9585], ["O", 0.9354, 0.4881, 0.436], ["La", 0.7322, 0.8853, 0.6806], ["O", 0.9352, 0.8512, 0.8738], ["La", 0.0396, 0.9898, 0.8285], ["O", 0.7044, 0.0228, 0.6266], ["La", 0.7264, 0.5092, 0.8556], ["N", 0.2554, 0.7827, 0.4636], ["N", 0.8477, 0.6963, 0.6885], ["O", 0.3395, 0.6416, 0.8926], ["La", 0.7429, 0.9508, 0.8605], ["N", 0.0635, 0.8067, 0.7918], ["O", 0.702, 0.7314, 0.4527], ["La", 0.7617, 0.2161, 0.9363], ["N", 0.9055, 0.9728, 0.7039], ["O", 0.6628, 0.1062, 0.718], ["O", 0.6483, 0.1207, 0.9905], ["O", 0.9899, 0.7702, 0.9578], ["N", 0.1188, 0.3362, 0.5436], ["La", 0.2413, 0.195, 0.574], ["N", 0.636, 0.6259, 0.984], ["La", 0.6991, 0.9302, 0.4916], ["La", 0.0264, 0.6529, 0.8376], ["La", 0.0183, 0.1452, 0.4924], ["O", 0.4026, 0.9039, 0.6217], ["O", 0.6277, 0.7065, 0.8887], ["O", 0.2443, 0.7572, 0.5666], ["La", 0.4358, 0.418, 0.6354], ["O", 0.7212, 0.8699, 0.5575], ["O", 0.2426, 0.3578, 0.6258], ["La", 0.4551, 0.7319, 0.574], ["N", 0.1994, 0.2166, 0.4583], ["O", 0.5072, 0.1822, 0.7947], ["O", 0.6159, 0.699, 0.627], ["O", 0.2606, 0.9841, 0.8118], ["N", 0.9875, 0.4825, 0.612], ["La", 0.1048, 0.7947, 0.5183], ["N", 0.7407, 0.32, 0.8748], ["O", 0.8396, 0.0588, 0.519], ["N", 0.0466, 0.1866, 0.7944], ["O", 0.5502, 0.0207, 0.8881], ["N", 0.9744, 0.8178, 0.5906], ["N", 0.1484, 0.6085, 0.9836], ["La", 0.1678, 0.8912, 0.618], ["La", 0.0013, 0.9837, 0.9299], ["La", 0.503, 0.017, 0.9541], ["O", 0.5502, 0.5184, 0.4472], ["La", 0.2578, 0.4892, 0.7315], ["O", 0.1169, 0.4008, 0.8887], ["La", 0.1078, 0.4298, 0.4795], ["La", 0.9106, 0.4569, 0.7492], ["La", 0.3206, 0.5024, 0.8392], ["La", 0.8975, 0.3693, 0.5625], ["La", 0.5324, 0.0256, 0.5855]]}, "definitions": "The barrier for holes is the channel's valence edge less the insulator's, and that for electrons is the insulator's conduction edge less the channel's. By our own rule, the glass's valence edge passes over one filled level for every 20 anions, which in oxides usually puts it 0.2 to 0.7 eV under the highest, and with nitrogen can put it further. Its conduction edge passes over up to as many empty levels that are spread over fewer than ten atoms.", "notes_on_the_results": {"why_null": "Most of this design's stacks have no gap, so charge can cross their interfaces and pin the line-up. The mean barriers are left null, as are those of each stack with no gap."}, "run_times": ["r²SCAN and HSE06 on the channel's crystal in our DFT code (8 atoms): 40 s on 16 vCPUs (AMD EPYC).", "melt, quench and vibrations of the glass with PET-MAD, 6 runs (92 atoms): 809 to 1,671 s each on 4 vCPUs (AMD EPYC, Intel Xeon).", "r²SCAN relaxation of the glass in our DFT code, 6 runs (92 atoms): 412 to 1,314 s each on 16 vCPUs (AMD EPYC).", "levels of the glass in our DFT code, once with HSE06 and twice with dielectric-dependent PBE0, 6 runs (92 atoms): 327 to 481 s each on 16 vCPUs (AMD EPYC).", "melt and quench of the insulator on the channel with PET-MAD, 10 runs (210 atoms): 487 to 1,163 s each on 16 vCPUs (AMD EPYC, Intel Xeon).", "r²SCAN relaxation of the stack in our DFT code, 10 runs (210 atoms): 398 to 913 s each on 16 vCPUs (AMD EPYC, Intel Xeon)."]}